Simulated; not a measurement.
{"formula": "ScTiAu4", "space_group": "P4/mmm", "property": "electric field gradients and quadrupole couplings", "method": {"name": "r²SCAN", "program": "dft", "known_error": "These runs use the DFT code's usual PAW data, as the ground state did."}, "notes": ["The gradients are for atoms at rest. Vzz is the tensor's principal value of largest size. A coupling is the size of eQVzz/h, for the isotope's tabulated quadrupole moment Q (Stone, IAEA, INDC(NDS)-0833, 2021). A site's number counts its element's sites in the structure's order.", "Spin–orbit coupling is left out, which can move the gradients at and beside Au. In our tests it moved some heavy elements' by next to nothing, and Bi's in Bi₂Se₃ by over half.", "The gradients are those of the magnetic state, whose order, uneven filling of the orbitals or slight distortion can give a site a gradient or an asymmetry that the structure's symmetry forbids. Where it makes a site's atoms differ, the largest is given. An NQR line leaves out the hyperfine field of that order, which would split it.", "The remaining notes are on the crystal's structure and ground state.", "r²SCAN can give a metal moments that are too large, or that the real one lacks, and can choose the wrong order."], "caution": "Some of these results are doubtful; see the notes after them.", "structure": {"cell": {"a": 3.484, "c": 8.674}, "sites": [["Sc", "1a", 0, 0, 0], ["Ti", "1d", 0.5, 0.5, 0.5], ["Au", "2g", 0, 0, 0.3393], ["Au", "2h", 0.5, 0.5, 0.1678]], "relaxed_in": "r²SCAN", "starting_structure": "a calculated one from the Alexandria database"}, "values": {"sites": {"Sc": {"Vzz_1e21_V_per_m2": -0.12, "asymmetry": 0.0, "isotope": "45Sc", "quadrupole_coupling_size_MHz": 0.655, "highest_NQR_line_MHz": 0.14}, "Ti": {"Vzz_1e21_V_per_m2": 0.62, "asymmetry": 0.0, "isotope": "49Ti", "quadrupole_coupling_size_MHz": 3.7, "highest_NQR_line_MHz": 0.792}, "Au1": {"Vzz_1e21_V_per_m2": -8.84, "asymmetry": 0.0, "Vzz_axis": "along c (along its bonds to Au and Sc)", "isotope": "197Au", "quadrupole_coupling_size_MHz": 117, "highest_NQR_line_MHz": 58.4}, "Au2": {"Vzz_1e21_V_per_m2": -17.9, "asymmetry": 0.0, "Vzz_axis": "along c (along its bonds to Au and Ti)", "isotope": "197Au", "quadrupole_coupling_size_MHz": 237, "highest_NQR_line_MHz": 119}}}, "ground_state": {"method": "r²SCAN", "program": "dft", "energy_above_hull_meV_per_atom": 6, "magnetic_order": "antiferromagnetic", "kind_of_order_is_decided_in_this_method": false}, "notes_on_the_results": {"notes": ["By Löwdin's projections in the DFT code, Au1's d orbitals hold 9.63 electrons, and dxy + dx²−y² − (dxz + dyz)/2 − dz² is +0.03, with z along the axis of Vzz; Au2's d orbitals hold 9.63 electrons, and dxy + dx²−y² − (dxz + dyz)/2 − dz² is +0.03, with z along the axis of Vzz. These counts move charge from anions to cations, so they compare only between sites with like neighbours, and to about 0.03 electron. A positive imbalance makes Vzz more positive, but uneven p orbitals, which aren't counted, often outweigh it.", "The gradient at Au1 and Au2 is less sure than the known error says. Those of linear gold(I) were 11 to 38% too small, and those of square-planar gold(III) up to 1.9 mm/s off, most of all where the measured one is near zero.", "At Sc and Ti, a coarser mesh of k-points may change the gradient by up to a quarter, or by 0.04 × 10²¹ V/m² where it is small.", "The remaining notes are on the crystal's structure and ground state.", "The magnetic order is undecided, since the lowest states are too close to rank with confidence."]}, "run_times": {"this_property": ["r²SCAN single point with electric field gradients (12 atoms, 900 k-points, spin-polarised): 95 s on 16 vCPUs (Intel Xeon).", "r²SCAN single point with electric field gradients on a coarser k-mesh as a check (12 atoms, 392 k-points, spin-polarised): 2.3 min on 4 vCPUs (Intel Xeon).", "r²SCAN single point (12 atoms, 392 k-points, spin-polarised): 26 s on 16 vCPUs (AMD EPYC).", "Together these used 41 vCPU-minutes."]}}